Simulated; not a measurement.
{"formula": "AmIBr", "space_group": "Pnma", "property": "refractive index and optical absorption", "method": {"name": "r²SCAN+rVV10 by independent particles, moved to HSE06's gap, without excitons, local fields, phonons or spin–orbit coupling", "program": "dft", "known_error": "In our test on PbTe, whose gap spin–orbit coupling nearly closes, this method falsely made it a solar cell of 28% efficiency."}, "notes": ["Spin–orbit coupling, which is left out, may change the gap and this spectrum.", "The onsets share the error of HSE06's gap. We have no test on such magnets, and in our tests on four magnetic dioxides of actinides HSE06 missed the measured gap by 0.3 eV on average.", "The remaining notes are on the crystal's structure and ground state.", "Nearly all the compounds of Am from which the hull is built are copies of like elements' compounds, so a missing competing phase is likelier than usual.", "In our tests against measurement, r²SCAN bound trivalent americium too weakly, by about 0.8 eV for each Am atom, and tetravalent by 0.4. So it can make americium divalent where it really isn't.", "r²SCAN puts the filled 5f levels of americium too high and the empty ones too low, so the real gap may be much wider than r²SCAN's, as it was by 1.5 to 2 eV in our tests of three dioxides.", "The ground state's two gaps alone don't show whether spin–orbit coupling has inverted the bands.", "With spin–orbit coupling a gap in r²SCAN+rVV10 is usually too narrow, unless the bands are inverted, so it needn't be nearer the real one than the gap without.", "r²SCAN+rVV10 can choose the wrong magnetic order, or give one to a crystal that really has none."], "caution": "Some of these results are doubtful; see the notes after them.", "structure": {"cell": {"a": 8.286, "b": 4.713, "c": 9.659}, "sites": [["Am", "4c", 0.2283, 0.25, 0.1304], ["I", "4c", 0.4723, 0.25, 0.8332], ["Br", "4c", 0.3562, 0.25, 0.436]], "relaxed_in": "r²SCAN+rVV10", "starting_structure": "a guess, made by putting other elements into another crystal's structure, with its cell estimated from like compounds, by learned potentials and a fit to DFT's volumes"}, "values": {"refractive_index_at_long_wavelengths": 2.27, "electronic_permittivity": 5.15, "refractive_index_at_589_nm": 2.45, "refractive_index_at_589_nm_by_polarisation": {"along a": 2.44, "along b": 2.48, "along c": 2.43}, "birefringence_at_long_wavelengths": 0.028, "birefringence_at_589_nm": 0.057, "abbe_number": null, "onset_of_direct_absorption_at_1_per_μm_eV": 2.24, "onset_above_band_gap_eV": 0.18, "onset_of_direct_absorption_at_10_per_μm_eV": 3.09, "direct_absorption_at_589_nm_per_μm": 0.064, "efficiency_of_an_ideal_solar_cell_0.5_μm_thick_by_direct_absorption_percent": 15.7}, "ground_state": {"method": "r²SCAN+rVV10", "program": "dft", "energy_above_hull_meV_per_atom": 0, "magnetic_order": "ferromagnetic"}, "notes_on_the_results": {"notes": ["Spin–orbit coupling takes much of r²SCAN+rVV10's gap, so this spectrum, which lacks it, may be far from the real one.", "Every transition is moved up by 1.15 eV, which makes the least direct gap 2.10 eV, as in HSE06. The band gap in HSE06 is 2.07 eV, and without phonons nothing is absorbed between the two.", "The transition across r²SCAN+rVV10's least direct gap, at Γ, is weak: its Kane energy 2|p|²/m is 0.07 eV, as a mean over polarisations (0.00 along a, 0.00 along b and 0.22 along c). That is summed over the 3 transitions within about 0.03 eV of the lowest. No transition at that point up to 3.0 eV higher has a mean Kane energy of 1 eV.", "Some polarisation reaches 1 per μm at 2.19 eV, and at 2.35 eV all of them do, a spread of 0.16 eV. By axis, it is first reached at 2.33 eV along a, 2.19 eV along b and 2.35 eV along c.", "Up to 9 eV, the mean ε₂, smoothed by 0.1 eV, has peaks of 3.4 at 3.6 eV and 9.8 at 7.7 eV.", "Light of 589 nm lies above the direct gap, so the index there is the real part of a complex one, which we haven't tested and which can change fast with the wavelength. The mean index rises by 0.1480 from 656 to 486 nm, for an Abbe number of 9.8, which doesn't count, since the crystal absorbs at or near those wavelengths.", "Sunlight (AM1.5G) offers 13.2 mA/cm² above the band gap of 2.07 eV, of which a film 500 nm thick on a mirror, with no reflection at its front, absorbs 9.7. With only the radiative loss of a perfect absorber with that gap, a film's efficiency would be 15.7%. That is as uncertain as the absorption near the edge.", "The shift exceeds the gap that it corrects, so the strength of the absorption near the edge is uncertain. Where that absorption is strong, the index is uncertain too, even at long wavelengths. In a magnet one shift for all transitions is crude, and those within an ion's own shell, which colour many such crystals, are missing. With Am, spin–orbit coupling could lower the edge by anything from almost nothing to about 1.2 eV, and no value from this spectrum is corrected for that. If p, d or f levels of Am and I form a band edge, spin–orbit coupling mixes them, which can brighten a weak or forbidden transition, though not one that parity forbids, and can shrink the spread between polarisations. r²SCAN+rVV10 misplaces the f levels of Am, so the transitions from or to them are unreliable."]}, "run_times": {"this_property": ["HSE06 single point with band energies (12 atoms, 45 k-points, bands at 8 k-points, spin-polarised): 10 min on 16 vCPUs (Intel Xeon).", "r²SCAN+rVV10 single point with independent-particle optics, 2 runs (12 atoms, 112 k-points, spin-polarised): 88 s (1 k-point for the optics, 68 empty bands) and 12 min (114 empty bands, k·p interpolation between the k-points) on 16 vCPUs (Intel Xeon).", "Together these used 6.4 vCPU-hours."]}}